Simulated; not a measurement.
{"formula": "Ba2YbReO6", "space_group": "Fm-3m", "property": "optical response and colour of a metal", "method": {"name": "r²SCAN", "program": "dft", "known_error": "In our tests on 21 metals, its reflectance near 633 nm missed the measured one by 4 percentage points in the median, but by 19 to 28 in copper, TiN and AuAl₂, and in an earlier test by 38 in VN."}, "notes": ["The spectrum is that of independent particles, without local fields or spin–orbit coupling. The free electrons' damping isn't calculated, but taken as 0.1 eV. The transitions between bands are smeared by 0.1 eV, and their lifetimes, which would smooth peaks and dips, are left out.", "A reflectance is a flat surface's at normal incidence, and the colour is that of its mirror reflection in daylight. They and ε are means over polarisations. The film is free-standing and has that mean ε, and the sunlight is AM1.5G. The sphere is far smaller than the wavelength, and a value for a range is a mean over photon energy. The dip is the lowest clear local minimum from 390 to 750 nm, and its place is only rough.", "The lowest plasmon is taken as the first energy at which ε₁ rises through zero with an ε₂ under 2, or under 5 if that zero is sharp. The strongest peak of energy loss can lie far higher.", "The remaining notes are on the crystal's structure and ground state.", "r²SCAN binds trivalent Yb too weakly, by about 0.6 eV for each Yb atom beyond its usual error, and divalent YbCl₂ by 0.4, in our tests against measurement. It also puts Yb's filled 4f levels too high, which narrows the gap of a compound of divalent Yb or closes it.", "r²SCAN can give a metal moments that are too large, or that the real one lacks, and can choose the wrong order."], "caution": "Some of these results are doubtful; see the notes after them.", "values": {"unscreened_plasma_energy_of_free_electrons_eV": 1.61, "polarisation_of_plasmon_and_onset": "in the direction in which the crystal conducts best", "lowest_plasmon_eV": 1.13, "interband_onset_eV": null, "width_of_clear_window_above_plasmon_eV": 0.0, "reflectance_percent": {"450 nm": 13, "550 nm": 10, "633 nm": 6, "650 nm": 6}, "permittivity_at_633_nm": {"ε1": 2.3, "ε2": 0.8}, "dip_in_reflectance": {"wavelength_nm": 680, "reflectance_percent": 5}, "interband_ε2": {"0.5 eV": 5.8, "0.75 eV": 3.9, "1 eV": 3.4, "1.25 eV": 5.9, "1.5 eV": 4.3, "2 eV": 0.6, "3 eV": 0.22, "5 eV": 3.7}, "colour_CIELAB": {"L*": 37, "a*": -8, "b*": -10, "C*": 13}, "sunlight_absorbed_by_an_opaque_piece_percent": 81, "daylight_through_a_10_nm_film_percent": 93, "width_of_hyperbolic_range_eV": null, "absorption_of_a_small_sphere_in_water_um2_per_um3": {"400 to 700 nm": 3.5, "700 to 1350 nm": 13}, "mean_interband_ε2_from_800_to_2500_nm": 4.3}, "structure": {"cell": {"a": 8.34}, "sites": [["Ba", "8c", 0.25, 0.25, 0.25], ["Yb", "4a", 0, 0, 0], ["Re", "4b", 0.5, 0.5, 0.5], ["O", "24e", 0.2663, 0, 0]], "relaxed_in": "r²SCAN", "starting_structure": "a calculated one from the Materials Project"}, "ground_state": {"method": "r²SCAN", "program": "dft", "energy_above_hull_meV_per_atom": 0, "magnetic_order": "antiferromagnetic", "kind_of_order_is_decided_in_this_method": false}, "notes_on_the_results": {"notes": ["The free electrons' plasma energy is 1.61 eV (1.9 along a, 1.9 along b and 1.0 along c). The plasmon is given for light polarised in the direction in which the crystal conducts best. With the transitions between bands, the lowest plasmon lies at 1.13 eV, where that polarisation's ε₁ rises through zero and ε₂, with the free electrons' part, is 2.1. With such a loss a zero counts only if its width is under a fifth of its energy, and this one's width is 0.16 eV, which depends on the assumed damping.", "Up to 8 eV, the mean ε₂ of the transitions between bands has local peaks of 6.1 at 1.3 eV, 1.7 at 2.7 eV and 5.6 at 4.7 eV. For light polarised in the direction in which the crystal conducts best, the ε₂ of the transitions between bands is already over 1 at 0.3 eV, the lowest energy that is looked at, so no onset is given. But it falls under 1 higher up. Counting only energies below 5 eV, it stays there longest from 2.65 eV, and that stretch ends at 3.32 eV. It is over 1 at the plasmon, so no clear window, in which it would stay under 1, opens there.", "Between 0.5 and 5 eV, a small sphere of it in water absorbs with its most prominent peak at 4.84 eV, where its cross-section for each volume is 37 μm² per μm³ and ε is 3.0 + 4.7i. The sphere's plasmon needs ε₁ near −3.5 and a small ε₂.", "From 0.54 eV to 1.12 eV, ε₁ is negative for one polarisation and positive for another, and that is the widest of several such stretches. But to count as hyperbolic it has to be larger in size than ε₂ in both, and no such range is 0.05 eV wide. Within that stretch it comes nearest at 0.59 eV, where ε is −7.2 + 7.7i along a and 1.6 + 1.6i along c.", "These are the figures of the magnetic order that is given, and can change much with that order. The plasma energy and colour can be far off if the moments are false. Correlation, which makes the electrons of a narrow f band heavier, is left out, so the real plasma energies are probably lower. Its magnetic order, with its orbitals, has less symmetry than the structure, and so adds to any difference between polarisations. Domains, or warmth, would average that part out. r²SCAN misplaces the f levels of Yb, so the transitions from or to them are unreliable.", "The order of its spins splits polarisations that the structure makes alike, so its contrast between polarisations and any hyperbolic range may owe something to that order, and aren't given as values.", "The remaining notes are on the crystal's structure and ground state.", "The magnetic order is undecided, since the lowest states are too close to rank with confidence.", "In its magnetic order, a distortion strains the crystal by up to 0.5% and shifts atoms by up to 0.02 Å, which is averaged out in the structure that is given.", "With an open 4f shell on Yb, the crystal may really have a gap: in our tests r²SCAN left none in NaYbS₂, to which HSE06 gave 2.2 eV.", "The ground state leaves out spin–orbit coupling, which is strong on Re, and can change or remove the moments, and with them the order and any gap.", "A further run with spin–orbit coupling ended with markedly other moments than the ground state's, which may or may not be the coupling's doing."]}, "run_times": {"this_property": ["r²SCAN single point with independent-particle optics, with its SCF unconverged (20 atoms, 294 k-points, 129 empty bands, spin-polarised): 2.6 min on 16 vCPUs (AMD EPYC).", "r²SCAN single point with independent-particle optics (20 atoms, 294 k-points, 129 empty bands, spin-polarised): 1.9 h on 32 vCPUs (AMD EPYC).", "Together these used 61 vCPU-hours."]}}